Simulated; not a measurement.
{"formula": "SrV4O9", "space_group": "P4/n", "property": "a calculation that gave no result", "of": {"calculation": "a search for hops in a learned potential", "settings": {"ion": "Sr", "by": "vacancy"}}, "method": {"name": "a search for hops in a learned potential, for the crystal as relaxed in r²SCAN+U (U = 1 eV on V)", "program": "UPET 0.3.1, and the DFT code"}, "notes": ["The remaining notes are on the crystal's structure and ground state.", "r²SCAN+U can choose the wrong magnetic order, or give one to a crystal that really has none.", "A U can give moments to a compound with one d electron that really has none, as it does the metal SrVO₃, and VO₂, whose ions really pair."], "caution": "The crystal's structure or ground state is in some doubt; see the notes after the results.", "structure": {"origin_choice": 2, "cell": {"a": 8.352, "c": 5.331}, "sites": [["Sr", "2c", 0.25, 0.25, 0.3546], ["V", "8g", 0.0373, 0.6589, 0.1205], ["O", "2a", 0.25, 0.75, 0], ["O", "8g", 0.0065, 0.6739, 0.4171], ["O", "8g", 0.0421, 0.1426, 0.0314]], "relaxed_in": "r²SCAN+U (U = 1 eV on V)", "starting_structure": "a measured one from the Crystallography Open Database"}, "ground_state": {"method": "r²SCAN+U", "program": "dft", "energy_above_hull_meV_per_atom": 17, "magnetic_order": "antiferromagnetic", "kind_of_order_is_decided_in_this_method": false}, "notes_on_the_results": {"notes": ["No barrier is given for Sr by vacancies, since the search in the learned potential failed to reach the saddle of a hop that may decide the barrier. So DFT had no sound path to calculate. The search ran in the learned potential PET-OMat, in a supercell of 56 atoms that repeats every 9.9 Å, with the crystal's lattice held. The potential has no notion of charge. Halfway along, and roughly relaxed by the potential in the smaller cell, one hop whose saddle wasn't reached lies at 2.03 eV. The search broke down there, so that is no result. Its band had its highest image at 1.67 eV when given up, which is no result either. Every barrier, place, length and energy here, but the perfect crystal's, comes from structures that the learned potential relaxed and DFT didn't. Fixed settings of the search for hops, unless a run says otherwise: BFGS relaxes the defect's forms to 0.015 eV/Å or for 150 steps, whichever comes first. Each hop is first relaxed halfway along, in up to 5 of the roomiest ways past the atoms in between. Only hops that may bear on a barrier, and a few more, get a band, by one of those ways. Another way gets one only if its middle lies below that band's top, so a lower way can be missed. A band starts with 5 to 9 images between its ends, and has springs of 1 eV/Å² and the improved tangent. FIRE moves it to 0.3 eV/Å or for 25 steps, and then, with its top image climbing and looser limits for the others, to 0.04 eV/Å or for 80 steps. A band that passes a resting place is split there. A top image that hasn't settled is then moved on its own, by BFGS. A hop is given up if its ends relax to other places, if over 0.12 eV/Å is left on its top image, or if an atom jumps over 2.2 Å between images. In a larger cell BFGS relaxes each form and saddle to 0.01 eV/Å or for 110 steps, with a saddle kept from moving along its band. Any band still running 120 minutes into the search is stopped, and so is any relaxation at 180 minutes. Within one search, any second potential only recalculates the energies, with no atom moved, and its figures aren't given here.", "The remaining notes are on the crystal's structure and ground state.", "The magnetic order is undecided, since the lowest states are too close to rank with confidence."]}, "run_times": {"this_calculation": ["The learned potential PET-OMat, relaxations and nudged elastic bands for a vacancy's hops, then single points of the smaller cell in MACE-MPA-0 (55 atoms, minima and saddles relaxed again with 223 atoms): 3.0 min on 16 vCPUs (Intel Xeon)."]}}